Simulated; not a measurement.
{"material": "amorphous Ge₃₈Sb₁₃Te₃₀S₁₉", "family": "selector and phase-change alloys", "design": {"base": "Ge", "second": "Te", "second_percent": 30, "third": "Sb", "third_percent": 13, "fourth": "S", "fourth_percent": 19}, "nominal_atomic_percent": {"Ge": 38.0, "S": 19.0, "Sb": 13.0, "Te": 30.0}, "method": "One cell of this glass, which learned potentials quenched from the melt and DFT then relaxed. One cell's values scatter about the glass's. The melts were cooled under a load, which was chosen to bring six trial glasses near their measured densities. So fast a quench leaves more disorder than a real glass has, and the composition may really crystallise or unmix. VASP then calculated the cells in r²SCAN+rVV10 at one k-point, without spin. A cell counts as relaxed if no force is over 0.15 eV/Å. A learned potential proposes how the ions follow a strain or a field, and directions in which it slides are pinned. That can leave one cell's modulus a fifth too high. The moduli are Voigt's averages, an upper bound. Neighbours are counted within 0.4 Å of the sum of their covalent radii but not across four-membered rings, and their means are over the atoms. The mean bond length averages each kind of bond's median. The formation energy is from the elements' crystals and molecules, whose runs had their own cutoff and k-meshes, with no correction. The electrons' responses are plain r²SCAN's. The spectrum is of independent electrons on a finer mesh, with the empty bands raised by HSE06's shift. Tauc's line is fitted where α is 100,000 to 400,000 per cm. The index is at 1550 nm, from that spectrum alone. The index leaves out the defects' absorption, below the Tauc gap or under 0.25 eV in r²SCAN. A nearly gapless cell's index can be a fifth from the others'.", "check_against_measurements": {"summary": "Against measurements on chalcogenide films and glasses, this method's mean error, and its root-mean-square error in a change, were: density 3% low and 4% (32 cases, and 1 with no value); Young's modulus 14% low and 20% (32 cases); index 7% high and 11% (18 cases); dielectric constant κ 4% high and 24% (8 cases, and 2 with no value); Tauc gap 22% low and 29% (27 cases). Over amorphous materials of all sorts, they were 1% high and 2% for 50 bond lengths, and 1% high and 13% for 53 coordination numbers. Between like materials the Tauc gap did no better than predicting no change. There were too few cases to judge dielectric constant κ. No formation energy or thermal conductivity was compared.", "properties": {"density": {"bar": "met", "least_change_taken_as_resolved": "10%"}, "Young's modulus": {"bar": "missed, with an error in a change of 20%, against a bar of 13% and 44% for predicting no change", "least_change_taken_as_resolved": "22%"}, "refractive index": {"bar": "missed, with an error in a change of 11%, against a bar of 3.5% and 22% for predicting no change", "least_change_taken_as_resolved": "13%"}, "mean bond length": {"bar": "missed, with an error in a change of 2.7% among films, against a bar of 2% and 22% for predicting no change", "least_change_taken_as_resolved": "4%"}, "mean coordination number": {"bar": "missed, with an error in a change of 13% (15% among films), against a bar of 10% and 69% for predicting no change", "least_change_taken_as_resolved": "17%"}}, "failed": {"Tauc gap, between like materials": "an error in a change of 29%, against a bar of 9% and 24% for predicting no change"}}, "atoms_in_the_cell": {"Ge": 39, "S": 19, "Sb": 14, "Te": 31}, "density_g_per_cm3": 5.061, "youngs_modulus_gpa": 28.882, "mean_coordination": 2.932, "mean_bond_length_angstrom": 2.626, "formation_energy_ev_per_atom": -0.013, "refractive_index": 4.71, "tauc_gap_ev": 0.371, "bulk_modulus_gpa": 22.998, "shear_modulus_gpa": 11.188, "hse06_gap_between_levels_at_gamma_ev": 0.741, "failures": ["It gave no response to a field. Its Born charges missed their sum rule by over 0.1 e an atom, as a stalled run's can, and it is left out."], "structure_from_the_learned_potential": {"cubic_cell_side_angstrom": 14.345, "positions_angstrom": {"Ge": [[9.686, 13.471, 8.11], [8.126, 2.836, 5.518], [5.082, 7.386, 9.057], [5.75, 12.286, 0.846], [7.887, 3.339, 14.285], [9.748, 11.13, 1.351], [0.748, 8.614, 3.595], [13.795, 2.613, 8.164], [10.696, 12.105, 11.492], [1.458, 10.069, 13.254], [5.061, 1.306, 13.46], [4.966, 3.345, 7.1], [12.833, 7.167, 9.322], [13.975, 4.957, 12.091], [3.635, 11.43, 4.131], [3.07, 13.276, 8.496], [9.597, 2.532, 1.569], [0.991, 3.291, 3.749], [5.322, 10.737, 9.891], [9.955, 8.61, 7.114], [0.067, 14.114, 3.239], [13.692, 13.84, 10.177], [2.355, 13.307, 0.592], [9.249, 8.669, 11.315], [14.328, 2.437, 12.633], [2.485, 9.806, 8.181], [13.246, 7.545, 0.446], [4.277, 0.407, 10.083], [6.138, 6.196, 4.125], [10.664, 14.166, 4.469], [4.3, 9.03, 3.859], [2.732, 6.516, 6.003], [6.409, 0.829, 8.82], [12.249, 8.516, 6.033], [7.753, 3.007, 9.333], [1.651, 0.22, 6.913], [2.571, 11.213, 1.834], [5.875, 5.91, 10.97], [13.097, 11.96, 3.278]], "S": [[0.266, 1.716, 10.346], [11.194, 12.832, 2.41], [2.677, 7.514, 3.148], [3.94, 9.004, 10.364], [0.619, 0.292, 1.081], [3.317, 9.815, 0.19], [8.479, 2.224, 12.434], [11.237, 1.456, 0.458], [1.565, 11.751, 9.24], [7.563, 13.26, 8.948], [1.686, 2.461, 7.243], [5.904, 2.723, 0.702], [13.91, 8.016, 7.521], [8.13, 9.563, 13.173], [13.784, 5.181, 9.848], [5.686, 3.644, 10.737], [7.313, 4.733, 2.783], [6.962, 4.33, 7.542], [4.347, 0.006, 1.022]], "Sb": [[8.086, 10.31, 3.569], [3.461, 3.242, 9.364], [10.46, 4.552, 5.476], [4.883, 12.696, 11.752], [0.076, 10.306, 1.597], [8.047, 11.754, 12.07], [12.711, 11.172, 5.813], [10.961, 2.453, 12.611], [11.859, 9.029, 12.962], [7.847, 5.979, 13.976], [2.525, 4.955, 0.489], [13.065, 6.915, 4.051], [8.988, 6.673, 2.387], [13.599, 9.283, 10.766]], "Te": [[8.176, 13.341, 0.142], [10.5, 6.369, 8.483], [2.757, 6.046, 8.755], [4.069, 4.384, 4.882], [9.903, 1.638, 7.19], [4.608, 11.449, 7.356], [11.708, 10.886, 9.345], [6.253, 12.426, 3.547], [2.402, 0.036, 4.412], [2.011, 12.753, 12.396], [0.211, 5.064, 5.66], [12.354, 11.858, 13.438], [11.321, 8.732, 2.154], [1.505, 6.709, 12.819], [11.712, 5.801, 13.228], [8.543, 5.969, 11.238], [13.061, 1.797, 4.099], [8.76, 6.846, 5.343], [7.672, 9.754, 9.316], [5.209, 8.249, 6.186], [13.428, 14.241, 7.455], [9.709, 11.896, 5.747], [10.983, 4.517, 2.624], [5.177, 6.547, 13.429], [6.249, 8.48, 2.09], [8.479, 0.957, 3.28], [1.285, 10.392, 5.459], [14.332, 4.418, 1.476], [2.704, 2.861, 12.893], [10.977, 0.233, 10.633], [5.582, 0.933, 6.305]]}}, "structure_relaxed_by_dft": {"cubic_cell_side_angstrom": 14.4, "positions_angstrom": {"Ge": [[9.814, 13.545, 8.099], [8.104, 2.892, 5.472], [5.087, 7.258, 9.056], [5.683, 12.371, 0.846], [7.95, 3.352, 14.327], [9.717, 11.111, 1.437], [0.735, 8.609, 3.502], [13.922, 2.62, 8.225], [10.803, 12.313, 11.589], [1.464, 10.077, 13.318], [5.118, 1.29, 13.512], [5.03, 3.16, 7.346], [12.91, 7.232, 9.395], [14.012, 5.051, 12.212], [3.658, 11.498, 4.121], [3.062, 13.283, 8.505], [9.669, 2.571, 1.576], [1.07, 3.387, 3.623], [5.379, 10.661, 9.939], [10.058, 8.692, 7.195], [0.038, 14.267, 3.31], [13.732, 13.875, 10.209], [2.316, 13.451, 0.593], [9.156, 8.74, 11.123], [14.288, 2.442, 12.627], [2.466, 9.836, 8.23], [13.192, 7.868, 0.41], [4.475, 0.221, 10.056], [6.131, 6.147, 4.217], [10.78, 14.272, 4.431], [4.169, 9.028, 3.588], [2.929, 5.989, 6.182], [6.582, 0.708, 8.839], [12.358, 8.565, 6.095], [7.903, 2.885, 9.364], [1.666, 0.246, 6.96], [2.579, 11.35, 1.805], [5.753, 5.814, 11.054], [13.154, 12.066, 3.332]], "S": [[0.339, 1.703, 10.395], [11.201, 12.84, 2.449], [2.585, 7.472, 2.885], [3.943, 8.959, 10.341], [0.606, 0.391, 1.151], [3.36, 9.938, 0.176], [8.541, 2.19, 12.499], [11.273, 1.416, 0.477], [1.555, 11.82, 9.313], [7.708, 13.191, 8.952], [1.75, 2.453, 7.322], [5.952, 2.722, 0.686], [14.023, 8.067, 7.591], [7.895, 9.695, 12.913], [13.793, 5.219, 9.967], [5.75, 3.506, 10.954], [7.27, 4.793, 2.774], [6.989, 4.271, 7.685], [4.312, 0.077, 1.045]], "Sb": [[8.055, 10.41, 3.71], [3.58, 2.882, 9.787], [10.434, 4.589, 5.515], [4.905, 12.637, 11.86], [0.086, 10.435, 1.621], [8.064, 12.002, 12.135], [12.917, 11.199, 5.878], [11.033, 2.451, 12.684], [11.779, 9.358, 13.045], [7.953, 6.016, 13.977], [2.547, 4.947, 0.506], [13.046, 6.995, 4.022], [8.965, 6.674, 2.44], [13.568, 9.372, 10.854]], "Te": [[8.185, 13.357, 0.234], [10.584, 6.46, 8.574], [2.769, 5.839, 8.777], [4.272, 4.078, 4.928], [9.898, 1.726, 7.24], [4.66, 11.465, 7.423], [11.761, 11.078, 9.394], [6.226, 12.555, 3.508], [2.393, 0.003, 4.444], [1.934, 12.853, 12.47], [0.431, 5.238, 5.619], [12.681, 12.174, 13.349], [11.371, 8.792, 2.297], [1.675, 6.677, 12.829], [11.715, 6.065, 13.226], [8.425, 5.979, 11.217], [13.184, 1.989, 4.183], [8.743, 6.946, 5.404], [7.628, 9.632, 9.017], [4.481, 8.185, 6.084], [13.495, 14.338, 7.458], [9.748, 12.12, 5.763], [11.043, 4.55, 2.689], [5.235, 6.593, 13.517], [6.383, 8.577, 2.094], [8.545, 0.968, 3.287], [1.278, 10.34, 5.447], [14.365, 4.505, 1.399], [2.63, 2.74, 13.021], [11.045, 0.38, 10.59], [5.723, 0.818, 6.346]]}}, "run_times": ["melt and quench on a learned NEP in LAMMPS, and an anneal on PET-MAD-S 1.6, 6 runs (97 to 103 atoms): 820 to 888 s each on 4 vCPUs (AMD EPYC, Intel Xeon).", "r²SCAN+rVV10 relaxation in VASP, 6 runs (97 to 103 atoms): 707 to 1,426 s each on 16 vCPUs (AMD EPYC, Intel Xeon).", "r²SCAN response to a field in VASP, 4 runs (97 to 103 atoms): 2,239 to 7,007 s each on 16 vCPUs (AMD EPYC).", "r²SCAN+rVV10 force constants in VASP, 2 runs (97 atoms): 587 to 720 s each on 16 vCPUs (AMD EPYC).", "r²SCAN+rVV10 elastic constants in VASP, 6 runs (97 to 103 atoms): 463 to 1,337 s each on 16 vCPUs (AMD EPYC, Intel Xeon).", "HSE06 levels in VASP, 4 runs (97 to 103 atoms): 128 to 385 s each on 16 vCPUs (AMD EPYC, Intel Xeon).", "r²SCAN optical spectrum in VASP, 4 runs (97 to 103 atoms): 417 to 597 s each on 16 vCPUs (AMD EPYC, Intel Xeon)."]}